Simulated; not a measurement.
{"title": "A matched pair for the selective deposition of HfO₂: HfCl₄, with aniline as the inhibitor, on Cu(111) and on bare HfO₂", "precursor": "HfCl₄ [hafnium tetrachloride]", "inhibitor": "aniline", "co-reactant": "H₂O [water]", "series": ["Selective deposition: HfCl₄ [hafnium tetrachloride], after aniline, on two surfaces. The first is bare Cu(111), and the second is each member in turn"], "method": "Plane-wave PAW DFT, on periodic slabs. Learned potentials quenched any glass and proposed the poses and paths, and r²SCAN+rVV10 refined the lowest, so it gives the structures, bond lengths and charges. The other functionals' energies are single points on those structures, with hybrids only where the slab has a gap. A lower pose or path may exist, and only a few sorts of first reaction were searched. On a layer those were up to three sorts at what is left of the surface, and one attack on the inhibitor.", "known_errors": "Such calculations failed our test of whether they predict a measured selectivity. A kinetic rule, which we fixed beforehand, turned their energies into a call of growth on one surface, on the other, or with no selectivity. It was right for 22 of 50 published cases (44%), where always saying “no selectivity” is right for 25. Of the 25 selective cases it got 6 and had 3 backwards, and it called 9 of the other 25 selective. Where all the functionals agreed it was right for 19 of 38. On 24 further cases it got 11, as does that same guess. This tests the slabs, the energies and that rule together, and says nothing of any one energy's accuracy. The simpler comparisons of rates that are given here weren't tested themselves, and neither they nor the methods' agreement should be read as a forecast of whether or where a film grows. Each surface is one small, ideal patch, which is taken to stay as it is. A rate is that of the most reactive site that was found, however scarce, so a face with few such sites can seem as reactive as one with many. Steps, grain boundaries, dirt, later reactions, the precursor's decomposition in the gas and the growth of nuclei are left out, so a ratio of first steps' rates isn't a film's selectivity. This method's transition states missed our check against measurements: r²SCAN+rVV10 put 18 of 19, mostly of small molecules on silicon and metals, lower against the gas than experiments do, and was off by 0.38 eV on average (76% of their mean size, or 3.7 decades in a rate at 250 °C), and rev-vdW-DF2 by 0.30 eV (59%). A second check judged r²SCAN+rVV10's mean errors by pass marks that we fixed beforehand. Its measurements are mostly of small molecules, and its desorptions mostly of weakly bound ones, near 200 K. The 55 free-energy barriers to desorption from metals were 22% off, mostly too high, which passes, but is no better than guessing one value for all (rev-vdW-DF2 was 30% off, mostly too low, and misses). Without Au and Ag r²SCAN+rVV10's error is 32%, which would miss. The 31 on bare oxides and graphite were 18% off, which passes (rev-vdW-DF2 was 29% off, and misses). The 20 prefactors of desorption were 1.5 decades off, mostly too high, which only just passes, but is no better than guessing one value for all. The 16 free-energy barriers to a first reaction on metals were 26% off, mostly too low, which misses (rev-vdW-DF2 was 26% off, mostly too low, and misses). The 14 free-energy barriers to a layer's decomposition on metals were 51% off, mostly too high, which misses, and is no better than guessing one value for all (rev-vdW-DF2 was 50% off, and misses). The worst was four times too high, in a perfect layer that left its fragments no free site, and 3 more layers gave no value. The 10 chances that a precursor reacts at a collision were 4.2 decades off, too high in 8, which misses, and is no better than guessing one value for all (rev-vdW-DF2 was 4.0 decades off, too high in 8, and misses). About half of those references are our estimates from the dose that saturates a face, whereas the calculation is for its best site. The 12 chances that H₂ or CH₄ reacts at a collision with a metal were 1.6 decades off, too high in 12, which passes (rev-vdW-DF2 was 1.0 decades off, too high in 10, and passes). The 43 full layers' densities were 27% off, which misses. On metals the outcome was right for 42 of 43 molecules that react on heating, and 18 of 27 that leave whole, which misses. Another 5 of its slowest cases hadn't ended. No rate was checked for a precursor of Mo, Ru or Hf, on a native oxide, or for any precursor on a layer.", "definitions": "Energies are electronic ones, in eV, with no zero-point term. A binding energy, a top and a reaction energy count from the surface and the molecule apart, and are negative where they lie lower. A reaction's top is its highest saddle, or what stands in for one, and its products may lie higher still. Its barrier is that top above the whole molecule's bound state, as it's given. No barrier was searched between that state and the gas or a path's start, so the desorption barrier is taken as the binding's size. A reaction's values are those of the site where its path was followed, and its product may lie lower at another. A table of the fastest reaction's rates takes each method's own fastest at each temperature. But on a layer each reaction's way in from the gas was followed too, and gives the top where it's the harder step. A layer's loss counts from the intact layer, with any co-reactant apart. It's that of one of the better-held molecules, so a weaker one may go sooner, and the last ones later. A method that has no value for it is given r²SCAN+rVV10's in the fates. Those and the uptakes are a freshly dosed layer's, before any co-reactant. A star marks what is bound to the surface, and ·H a molecule or ligand that has taken up a hydrogen.", "rates": {"about": "Rates are by transition-state theory, from each named method's energies on r²SCAN+rVV10's structures, with a value for each temperature. The spread is the range of the methods' logarithms. rev-vdW-DF2 and optB88-vdW are close kin, so their agreement shows little. Gases are ideal, with their translation, rigid rotation, symmetry number and spin. Calculated vibrations are r²SCAN+rVV10's harmonic ones, of the whole molecule and of the surface's light atoms that it engages. A small imaginary one counts as real, and any under 50 cm⁻¹ is raised to that. Vibrations from the clean face are r²SCAN+rVV10's harmonic ones for the same sort of state without the inhibitor, so they leave out any entropy that crowding takes. Estimated vibrations come from a rule of ours, which turns a gas's rigid motions into soft vibrations and is fitted to calculated ones, so their prefactors are only typical ones. On 919 calculated states, most of them outside that fit, it misses the free energy's thermal part by 12% on average (about 13-fold in a rate at 280 °C), and by far more with bulky ligands, so it's shifted to match a like calculated state where there is one. Every site is taken to cover 0.2 nm², to match the calculated one, to ignore its neighbours and to trap each molecule that strikes it while it's empty. Desorption follows from that by detailed balance. “At once” marks a constant over kT/h, about 10¹³ s⁻¹, where this theory fails and no spread is given. A reaction's rate is how fast an unreacted site is converted for good, if that were its only reaction. A product can fall back until its by-product leaves, or until a further step uses it up, which is assumed to take a second. Only the time that a site spends unreacted is counted, so a rate can exceed that step's. A layer's group that leaves as a molecule counts as lost only once it's in the gas. An H atom that splits off an arriving molecule on a metal is assumed not to return. The rate includes the wait for a molecule, so it can't exceed the collisions, and methods that all reach that limit may still differ on the barrier. Tunnelling, other conformers and a weakly bound molecule's free gliding are left out, so the spread isn't the whole error. These are single steps on an ideal face, and not rates of growth.", "celsius": [150, 250, 350], "pressures_Pa": {"precursor": 10, "inhibitor": 100, "co-reactant": 100}}, "surfaces": {"Cu(111)": {"is": "bare Cu(111)", "work_function_eV": {"r²SCAN+rVV10": 4.93}}, "bare HfO₂": {"is": "bare amorphous HfO₂", "note": "This is one patch of 1.2 nm² of one glass, whose sites differ from each other and from other patches'.", "slab's_band_edges_from_the_vacuum_eV": {"r²SCAN+rVV10": {"highest_filled": -7.09, "lowest_empty": -2.8}, "HSE06-D3(BJ)": {"highest_filled": -7.79, "lowest_empty": -2.43}}}}, "precursor_on_the_clean_surfaces": {"Cu(111)": {"cell": "0.88 nm², 64 atoms before the gas, 4×4 k-points and 510 eV", "whole_molecule": {"held_by": "4 bonds between its Hf and the face's Cu and 3 bonds between its Cl and the face's Cu", "shortest_distances_Å": {"its Hf to the face's Cu": 2.51, "its Cl to the face's Cu": 2.43}, "its_most_stretched_bond": "Hf–Cl, by 8%", "bader_charge_of_the_bound_molecule_e": -0.3, "binding_energy_eV": {"r²SCAN+rVV10": -1.24, "rev-vdW-DF2": -0.72, "optB88-vdW": -0.78, "spread": "0.52 eV (42%)"}, "vibrations": "calculated", "desorption": {"log10_prefactor_per_second_at_250_C": 16.5, "log10_rate_constant_per_second": {"r²SCAN+rVV10": [3.0, 5.6, 7.4], "rev-vdW-DF2": [9.2, 10.6, 11.6], "optB88-vdW": [8.5, 10.1, 11.1], "spread": [6.2, 5.0, 4.2]}}}, "fastest_reaction_by_r²SCAN+rVV10_at_250_C": {"equation": "HfCl₄ → HfCl₃* + Cl*", "doubts": ["Some of these results are doubtful; see the notes after them."], "sort": "scission of its Hf–Cl bond", "lengths_at_its_top_Å": {"Hf–Cl, parting": 2.95}, "bader_charge_of_the_gas's_atoms_at_its_end_e": -0.21, "reaction_energy_eV": {"r²SCAN+rVV10": -1.19, "rev-vdW-DF2": -0.71, "optB88-vdW": -0.77, "spread": "0.48 eV (40%)"}, "vibrations": "calculated", "log10_prefactor_per_second_at_250_C": 12.8, "notes_on_the_results": {"doubts": ["By r²SCAN+rVV10 at 250 °C its product mostly falls back, so its rate rests on the assumed further step, and would be higher if that is quicker, as when its parts move apart on the metal or one of them desorbs."]}}}, "bare HfO₂": {"cell": "1.19 nm², 93 atoms before the gas, 1×1 k-points and 540 eV", "doubts": ["Some of these results are doubtful; see the notes after them."], "whole_molecule": {"held_by": "2 bonds between its Hf and the face's O and 2 bonds between its Cl and the face's Hf", "shortest_distances_Å": {"its Hf to the face's O": 2.04, "its Cl to the face's Hf": 2.45}, "its_most_stretched_bond": "Hf–Cl, by 22%", "bader_charge_of_the_bound_molecule_e": -0.1, "binding_energy_eV": {"r²SCAN+rVV10": -3.71, "rev-vdW-DF2": -3.18, "optB88-vdW": -3.41, "HSE06-D3(BJ)": -3.98, "ωB97M-V": -3.96, "spread": "0.80 eV (22%)"}, "vibrations": "calculated", "desorption": {"log10_prefactor_per_second_at_250_C": 17.2, "log10_rate_constant_per_second": {"r²SCAN+rVV10": [-25.7, -17.5, -11.9], "rev-vdW-DF2": [-19.3, -12.3, -7.6], "optB88-vdW": [-22.2, -14.6, -9.5], "HSE06-D3(BJ)": [-29.0, -20.1, -14.1], "ωB97M-V": [-28.6, -19.9, -13.9], "spread": [9.7, 7.8, 6.5]}}}, "fastest_reaction_by_r²SCAN+rVV10_at_250_C": {"equation": "HfCl₄ → HfCl₃* + Cl*", "doubts": ["Some of these results are doubtful; see the notes after them."], "sort": "scission of its Hf–Cl bond", "lengths_at_its_top_Å": {"Hf–Cl, parting": 2.58, "Hf–O, forming": 2.01, "Cl–Hf, forming": 2.98}, "bader_charge_of_the_gas's_atoms_at_its_end_e": -0.07, "reaction_energy_eV": {"r²SCAN+rVV10": -3.98, "rev-vdW-DF2": -3.43, "optB88-vdW": -3.66, "HSE06-D3(BJ)": -4.26, "ωB97M-V": -4.16, "spread": "0.83 eV (21%)"}, "vibrations": "calculated and estimated", "log10_prefactor_per_second_at_250_C": 13.2, "notes_on_the_results": {"doubts": ["By r²SCAN+rVV10 at 250 °C its product mostly falls back, so its rate rests on the assumed further step, and would be higher if that is quicker.", "Its top has no imaginary vibration among the atoms that were moved, so it's very flat, or needs more of the face to move."]}}, "notes_on_the_results": {"doubts": ["The bound molecule has a bond far longer than in the gas (Hf–Cl, by 22%), so it's only loosely called whole."]}}}, "inhibitor_on_the_clean_surfaces": {"Cu(111)": {"cell": "0.88 nm², 64 atoms before the gas, 4×4 k-points and 510 eV", "whole_molecule": {"held_by": "1 bond between its N and the face's Cu", "shortest_distances_Å": {"its N to the face's Cu": 2.21}, "bader_charge_of_the_bound_molecule_e": 0.06, "binding_energy_eV": {"r²SCAN+rVV10": -1.18, "rev-vdW-DF2": -0.86, "optB88-vdW": -0.96, "spread": "0.32 eV (27%)"}, "vibrations": "calculated", "desorption": {"log10_prefactor_per_second_at_250_C": 17.2, "log10_rate_constant_per_second": {"r²SCAN+rVV10": [4.3, 6.8, 8.4], "rev-vdW-DF2": [8.1, 9.8, 11.0], "optB88-vdW": [6.9, 8.9, 10.2], "spread": [3.8, 3.0, 2.6]}}}, "fastest_reaction_by_r²SCAN+rVV10_at_250_C": {"equation": "aniline → NHPh* + H*, by N–H scission", "doubts": ["Some of these results are doubtful; see the notes after them."], "sort": "scission of its N–H bond", "lengths_at_its_top_Å": {"N–H, parting": 1.62}, "bader_charge_of_the_gas's_atoms_at_its_end_e": -0.78, "reaction_energy_eV": {"r²SCAN+rVV10": -0.78, "rev-vdW-DF2": -0.26, "optB88-vdW": -0.29, "spread": "0.52 eV (67%)"}, "vibrations": "calculated", "log10_prefactor_per_second_at_250_C": 12.5, "notes_on_the_results": {"doubts": ["By r²SCAN+rVV10 at 250 °C its H could return within a second, so its rate holds only if that H is carried off.", "Its reaction energy is that of a lower form of the product, to which no way was calculated."]}}, "other_reactions": [{"equation": "aniline → C₆H₆N* + H*, by C–H scission", "r²SCAN+rVV10": {"reaction_energy_eV": -0.48}}]}, "bare HfO₂": {"cell": "1.19 nm², 93 atoms before the gas, 1×1 k-points and 540 eV", "whole_molecule": {"held_by": "1 bond between its N and the face's Hf and 1 hydrogen bond between its H and the face's O", "shortest_distances_Å": {"its N to the face's Hf": 2.35, "its H to the face's O": 2.26}, "its_most_stretched_bond": "N–C, by 4%", "bader_charge_of_the_bound_molecule_e": 0.09, "binding_energy_eV": {"r²SCAN+rVV10": -2.13, "rev-vdW-DF2": -1.85, "optB88-vdW": -2.08, "HSE06-D3(BJ)": -2.3, "ωB97M-V": -2.27, "spread": "0.45 eV (21%)"}, "vibrations": "calculated", "desorption": {"log10_prefactor_per_second_at_250_C": 18.2, "log10_rate_constant_per_second": {"r²SCAN+rVV10": [-5.7, -1.1, 1.9], "rev-vdW-DF2": [-2.4, 1.6, 4.2], "optB88-vdW": [-5.2, -0.7, 2.3], "HSE06-D3(BJ)": [-7.7, -2.8, 0.6], "ωB97M-V": [-7.4, -2.5, 0.8], "spread": [5.3, 4.4, 3.6]}}}, "fastest_reaction_by_r²SCAN+rVV10_at_250_C": {"equation": "aniline → NHPh* + H*, by N–H scission", "doubts": ["Some of these results are doubtful; see the notes after them."], "sort": "scission of its N–H bond", "lengths_at_its_top_Å": {"N–H, parting": 1.37, "H–O, forming": 1.18, "N–Hf, forming": 2.25}, "bader_charge_of_the_gas's_atoms_at_its_end_e": 0.01, "reaction_energy_eV": {"r²SCAN+rVV10": -2.03, "rev-vdW-DF2": -1.72, "optB88-vdW": -1.86, "HSE06-D3(BJ)": -2.17, "ωB97M-V": -2.12, "spread": "0.45 eV (22%)"}, "vibrations": "calculated", "log10_prefactor_per_second_at_250_C": 13.1, "notes_on_the_results": {"doubts": ["By r²SCAN+rVV10 at 250 °C its product mostly falls back, so its rate rests on the assumed further step, and would be higher if that is quicker.", "Its reaction energy is that of a lower form of the product, to which no way was calculated."]}}}}, "inhibitor_layers": {"Cu(111)": {"form": "a layer of C₆H₆N from aniline, held by N–Cu bonds (aniline → C₆H₆N* + ½ H₂)", "height_Å": 6.4, "bonds_to_the_face": {"N–Cu": {"for_each_molecule": 2.0, "mean_Å": 2.04}}, "share_of_the_face_hidden_from_above": 1.0, "widest_opening_from_above_Å": 0.1, "widest_opening_with_one_missing_Å": 1.8, "energy_of_adding_the_first_eV": {"r²SCAN+rVV10": -0.46, "rev-vdW-DF2": -0.1, "optB88-vdW": -0.18, "spread": "0.36 eV (78%)"}, "loss_by_H₂O": {"equation": "C₆H₆N* + H₂O → aniline + OH*", "doubts": ["Some of these results are doubtful; see the notes after them."], "reaction_energy_with_the_by_product_in_the_gas_eV": {"r²SCAN+rVV10": 0.24, "rev-vdW-DF2": 0.18, "optB88-vdW": 0.34, "spread": "0.16 eV (67%)"}, "the_same_with_the_product_settled_to_a_lower_form_which_the_rates_do_not_use_eV": {"r²SCAN+rVV10": 0.1, "rev-vdW-DF2": 0.03, "optB88-vdW": 0.17, "spread": "0.14 eV (140%)"}, "vibrations": "calculated", "log10_rate_per_molecule_per_second": {"r²SCAN+rVV10": [0.7, 0.9, 1.0], "rev-vdW-DF2": [-0.9, -0.4, 0.0], "optB88-vdW": [-0.5, 0.0, 0.3], "spread": [1.6, 1.3, 1.0]}, "notes_on_the_results": {"doubts": ["The layer is crowded, in that its weakest molecule gains 0.6 eV less than a lone one in r²SCAN+rVV10. Any one molecule's loss can relieve that, so a fast loss may only thin the layer."]}}, "notes_on_the_results": {"doubts": ["At 200 °C, with the inhibitor at 100 Pa and what it gives off at 0.1 Pa, this layer's free energy is about 1.2 eV a cell above that of the clean face, by r²SCAN+rVV10 and a lone molecule's thermal terms. So it would fill only with more of the inhibitor, or less of that gas."]}}, "bare HfO₂": {"form": "a layer of C₆H₆N and H from aniline, held by N–Hf bonds (aniline → C₆H₆N* + H*)", "molecules_in_the_cell": 2, "molecules_per_nm2": 1.7, "height_Å": 3.0, "bonds_to_the_face": {"N–Hf": {"for_each_molecule": 1.0, "mean_Å": 2.24}}, "share_of_the_face_hidden_from_above": 0.6, "widest_opening_from_above_Å": 4.1, "face's_protons_left_in_the_cell": {"O–H": 1}, "energy_of_adding_the_first_eV": {"r²SCAN+rVV10": -2.03, "rev-vdW-DF2": -1.72, "optB88-vdW": -1.86, "HSE06-D3(BJ)": -2.17, "ωB97M-V": -2.12, "spread": "0.45 eV (22%)"}}}, "precursor_on_a_full_layer": {"bare HfO₂": {"note": "These take the layer as given, though r²SCAN+rVV10 doesn't show it to stay at 350 °C.", "cell": "1.19 nm², with 121 atoms in the slab and its layer, 1×1 k-points and a cutoff of 540 eV", "not_searched": ["The products of scission of its Hf–Cl bond were only the bound precursor, with a bridging ligand."], "whole_molecule": {"held_by": "bonding of its Hf to the face's O, bonding of its Hf to an inhibitor's N and bonding of its Cl to the face's Hf", "shortest_distances_Å": {"its Cl to the face's Hf": 2.71, "its Hf to an inhibitor's N": 2.28, "its Hf to the face's O": 2.12}, "height_of_its_Hf_above_the_undisturbed_layer's_highest_heavy_atom_Å": -2.3, "bader_charge_of_the_bound_molecule_e": -0.15, "binding_energy_eV": {"r²SCAN+rVV10": -2.36, "rev-vdW-DF2": -1.88, "optB88-vdW": -2.19, "HSE06-D3(BJ)": -2.65, "ωB97M-V": -2.75, "spread": "0.87 eV (37%)"}, "vibrations": "estimated", "desorption": {"log10_prefactor_per_second_at_250_C": 17.1, "log10_rate_constant_per_second": {"r²SCAN+rVV10": [-9.7, -4.6, -1.1], "rev-vdW-DF2": [-4.0, 0.1, 2.8], "optB88-vdW": [-7.6, -2.9, 0.3], "HSE06-D3(BJ)": [-13.2, -7.4, -3.5], "ωB97M-V": [-14.3, -8.3, -4.2], "spread": [10.3, 8.4, 7.0]}}}, "fastest_reaction_by_r²SCAN+rVV10_at_250_C": {"equation": "[C₆H₇N]* + HfCl₄ → [C₆H₇N]·HfCl₄*, where the inhibitor's group is in square brackets", "doubts": ["Some of these results are doubtful; see the notes after them."], "sort": "an attack at the N that anchors the whole inhibitor, which it carries off", "lengths_at_its_top_Å": {"N–Hf, parting": 3.2, "Hf–N, forming": 2.59}, "reaction_energy_eV": {"r²SCAN+rVV10": -1.72, "rev-vdW-DF2": -1.41, "optB88-vdW": -1.61, "HSE06-D3(BJ)": -1.84, "ωB97M-V": -1.88, "spread": "0.47 eV (27%)"}, "vibrations": "estimated", "log10_prefactor_per_second_at_250_C": 13.1, "notes_on_the_results": {"doubts": ["By r²SCAN+rVV10 at 250 °C its product mostly falls back, so its rate rests on the assumed further step, and would be higher if that is quicker.", "Its saddle wasn't followed down to the reactants and the products.", "Its saddle is so flat that the precursor's and the reacting atoms' vibrations show no unstable mode, so it may be only a shoulder.", "Other bonds changed too, or an inhibitor was pushed up, and the energies include that."]}}}}, "precursor_on_a_layer_with_one_molecule_missing": {"Cu(111)": {"note": "These take the layer as given, though r²SCAN+rVV10 doesn't show it to stay at 350 °C.", "not_searched": ["The products of scission of its Hf–Cl bond didn't keep their bonds as DFT relaxed them."], "whole_molecule": {"held_by": "no bond or hydrogen bond, going by distances", "shortest_distances_Å": {"its Hf to an inhibitor's H": 3.23}, "height_of_its_Hf_above_the_undisturbed_layer's_highest_heavy_atom_Å": 3.1, "bader_charge_of_the_bound_molecule_e": -0.01, "binding_energy_eV": {"r²SCAN+rVV10": -0.38, "rev-vdW-DF2": -0.32, "optB88-vdW": -0.5, "spread": "0.18 eV (47%)"}, "vibrations": "estimated", "desorption": {"log10_rate_constant_per_second": {"r²SCAN+rVV10": ["at once", "at once", "at once"], "rev-vdW-DF2": ["at once", "at once", "at once"], "optB88-vdW": [11.8, 12.8, "at once"]}}}}, "bare HfO₂": {"note": "These take the layer as given, though r²SCAN+rVV10 doesn't show it to stay at 350 °C.", "cell": "1.19 nm², with 107 atoms in the slab and its layer, 1×1 k-points and a cutoff of 540 eV", "not_searched": ["The products of scission of its Hf–Cl bond were only the bound precursor, with a bridging ligand."], "whole_molecule": {"held_by": "bonding of its Hf to the face's O, bonding of its Hf to an inhibitor's N and bonding of its Cl to the face's Hf", "shortest_distances_Å": {"its Cl to the face's Hf": 2.65, "its Hf to an inhibitor's N": 2.32, "its Hf to the face's O": 2.04}, "height_of_its_Hf_above_the_undisturbed_layer's_highest_heavy_atom_Å": -0.4, "bader_charge_of_the_bound_molecule_e": -0.12, "binding_energy_eV": {"r²SCAN+rVV10": -3.1, "rev-vdW-DF2": -2.56, "optB88-vdW": -2.81, "HSE06-D3(BJ)": -3.3, "ωB97M-V": -3.42, "spread": "0.86 eV (28%)"}, "vibrations": "estimated", "desorption": {"log10_prefactor_per_second_at_250_C": 17.1, "log10_rate_constant_per_second": {"r²SCAN+rVV10": [-18.5, -11.7, -7.1], "rev-vdW-DF2": [-12.1, -6.5, -2.7], "optB88-vdW": [-15.1, -8.9, -4.7], "HSE06-D3(BJ)": [-20.9, -13.6, -8.7], "ωB97M-V": [-22.3, -14.8, -9.7], "spread": [10.2, 8.3, 7.0]}}}, "notes_on_the_results": {"doubts": ["The search met a form of the layer that lies 0.17 eV below the one that it was given, and its energies count from that."]}}}, "run_times": {"about": "Measured hours of all the calculations that this pair draws on, most of which other records share. A card is a GPU.", "programs": ["dft", "dft", "PET-MAD-S 1.6.0", "dft-python", "simple-dftd3 1.7"], "r²SCAN+rVV10": {"core_hours": 897.0}, "rev-vdW-DF2": {"core_hours": 168.72}, "optB88-vdW": {"core_hours": 166.51}, "HSE06-D3(BJ)": {"core_hours": 118.54}, "ωB97M-V": {"core_hours": 351.84}, "searches, and other runs": {"core_hours": 748.19, "card_hours": 0.21}}}